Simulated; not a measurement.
{"title": "Electromigration barriers: the Al adatom on RuAl(100)", "crystal": {"formula": "RuAl", "structure": "CsCl type", "space group": "Pm-3m (221)", "r²SCAN conventional cell's edges in Å, and its angles": [2.983, 2.983, 2.983, 90.0, 90.0, 90.0]}, "face": "An ideal cut, bare and relaxed, with no search for a reconstruction or segregation. It has Al outermost. Of this plane's 2 ideal cuts it's the lowest in r²SCAN, at the exact composition. Those cuts are all between whole layers. A face with only part of its top layer wasn't among them, and can be lower.", "method": "Plane-wave PAW DFT, in a periodic slab of 112 atoms, 8.7 Å thick, with its lowest layers held, about 15 Å of vacuum and a dipole correction, at the perfect crystal's lattice at 0 K, with no spin–orbit coupling or zero-point energy. The learned potential PET-MAD proposed the starting structures, and gives none of the values. Structures and vibrations are r²SCAN's, without spin, with 0.25 eV of Gaussian smearing and k-points about 0.19 Å⁻¹ apart. Energies are single points on an interpolated mesh that is twice as fine, extrapolated from 0.15 eV of smearing to none, each with a search for lower electronic and magnetic states at 0.26 Å⁻¹. PBEsol and RPBE take those structures, scaled to their own volumes of the crystal. The smooth cutoff's middle is 450 eV in r²SCAN and 360 eV in the others.", "lab_check": "This method missed its lab check. The main method differed from 11 measured barriers of a metal's own adatom, on faces of Al, Cu, Ir, Rh and W, by 22% on average (9 too high), and gave no value for 1 more. Our limit for passing is 20%. Vacancies, formation energies and compounds' faces are unchecked.", "our_tests": "In r²SCAN, on pure metals, larger slabs moved 47 defects' easiest barriers on average by 5% of their mean size (0.29 eV at most, and 8 by over 10%), their formation energies by 10% (0.22 eV, and 22), and 39 activation energies by 4% (0.28 eV, and 7). Denser k-points moved barriers and activation energies by under 1% on average, and δD's prefactor by up to twofold. Compounds' faces weren't tested so. A search can miss a lower form or route. ", "about": "As this defect travels it carries 1 Al atom with it. A migration barrier is the highest saddle of the lowest route found on which the defect advances without end, over the lowest form that has the same atoms, which needn't lie on that route. How much it carries depends on its number too, so the activation energy adds its formation energy, with atoms taken from or given to the bulk. That is an effective energy at 300 °C, with the chemical potentials that the bulk's single defects set at the exact composition. δD is its number per area in equilibrium, with its vibrations' entropy, times its diffusion coefficient and an atom's volume, on a terrace with no steps or thermal expansion. Neither δD nor the activation energy is given where it forms for under 0.15 eV in this slab, since a face with so cheap a defect wouldn't stay as it was cut. Rates are from classical harmonic transition-state theory, with the forms in equilibrium with each other, and are poor for barriers under about 0.15 eV. All methods use r²SCAN's vibrations of all the free atoms, in which any mode under 0.9 THz counts as that, but for a saddle's unstable one. Diffusion is that of a walk on the listed hops. A hop with no prefactor of its own takes that of r²SCAN's limiting one, and a form with no vibrations of its own takes the entropy of r²SCAN's lowest. The walk's count of parallel paths can be threefold off. The temperatures stand for a working chip, an accelerated test and the hottest step in making its wiring, at zero pressure. The current's force isn't calculated here. Lengths are in Å, volumes in Å³, charges in e and moments in μB. Bader charges are rough, and are left out where the program found their basins unstable.", "search": {"about": "The potential tried the extra atom's hops, alone and in exchange with a neighbour. The defect could have at most two further misplaced atoms or empty sites, within about 5 Å, and no deeper than 1.6 Å. It sought no saddle over 7 eV. r²SCAN screened the likely hops by single points, and refined the lowest routes by climbing-image elastic bands.", "on the potential": {"forms": 3, "elastic bands": 10}, "in r²SCAN": {"single points": 4, "relaxations": 1, "elastic bands": 1}}, "supercell": [[11.9321, 0.0, 0.0], [0.0, 11.9321, 0.0], [0.0, 0.0, 24.0]], "top layers of the clean face, in r²SCAN": {"Al": {"mean Bader charge": 1.74}, "Ru": {"mean Bader charge": -2.74}}, "forms, with energies over each method's lowest": [{"form": 1, "energy, eV": {"r²SCAN": 0.0, "PBEsol": 0.0, "RPBE": 0.0}, "in r²SCAN": {"parts": [{"part": "Al adatom", "height over the top": 1.87, "straight beneath": "Ru, 3.2 down", "neighbours": {"Al": "4 at 2.71", "Ru": "1 at 3.25"}, "Bader charge": -0.32}], "structure": {"elements, in order": "Al32Ru16Al33Ru32", "positions": [[1.4915, 1.4915, 6.5], [1.4915, 1.4915, 9.483], [1.4915, 4.4745, 6.5], [1.4915, 4.4745, 9.483], [1.4915, 7.4576, 6.5], [1.4915, 7.4576, 9.483], [1.4915, 10.4406, 6.5], [1.4915, 10.4406, 9.483], [4.4745, 1.4915, 6.5], [4.4745, 1.4915, 9.483], [4.4745, 4.4745, 6.5], [4.4745, 4.4745, 9.483], [4.4745, 7.4576, 6.5], [4.4745, 7.4576, 9.483], [4.4745, 10.4406, 6.5], [4.4745, 10.4406, 9.483], [7.4576, 1.4915, 6.5], [7.4576, 1.4915, 9.483], [7.4576, 4.4745, 6.5], [7.4576, 4.4745, 9.483], [7.4576, 7.4576, 6.5], [7.4576, 7.4576, 9.483], [7.4576, 10.4406, 6.5], [7.4576, 10.4406, 9.483], [10.4406, 1.4915, 6.5], [10.4406, 1.4915, 9.483], [10.4406, 4.4745, 6.5], [10.4406, 4.4745, 9.483], [10.4406, 7.4576, 6.5], [10.4406, 7.4576, 9.483], [10.4406, 10.4406, 6.5], [10.4406, 10.4406, 9.483], [0.0, 0.0, 7.9915], [0.0, 2.983, 7.9915], [0.0, 5.9661, 7.9915], [0.0, 8.9491, 7.9915], [2.983, 0.0, 7.9915], [2.983, 2.983, 7.9915], [2.983, 5.9661, 7.9915], [2.983, 8.9491, 7.9915], [5.9661, 0.0, 7.9915], [5.9661, 2.983, 7.9915], [5.9661, 5.9661, 7.9915], [5.9661, 8.9491, 7.9915], [8.9491, 0.0, 7.9915], [8.9491, 2.983, 7.9915], [8.9491, 5.9661, 7.9915], [8.9491, 8.9491, 7.9915], [1.48, 1.5031, 12.4328], [1.5346, 1.4481, 15.3355], [1.4917, 4.4709, 12.4425], [1.4973, 4.4637, 15.2333], [1.4917, 7.4612, 12.4425], [1.4972, 7.4685, 15.2333], [1.4799, 10.429, 12.4328], [1.5346, 10.484, 15.3356], [4.4861, 1.5031, 12.4328], [4.4314, 1.4483, 15.3356], [4.4744, 4.4709, 12.4425], [4.4689, 4.4637, 15.2333], [4.4744, 7.4612, 12.4425], [4.4689, 7.4685, 15.2333], [4.4861, 10.429, 12.4328], [4.4315, 10.4838, 15.3355], [7.454, 1.4914, 12.4424], [7.4468, 1.4858, 15.2332], [7.4544, 4.4713, 12.4486], [7.4473, 4.4642, 15.2391], [7.4544, 7.4608, 12.4486], [7.4473, 7.4679, 15.2391], [7.454, 10.4407, 12.4424], [7.4468, 10.4463, 15.2332], [10.4442, 1.4914, 12.4424], [10.4515, 1.4858, 15.2332], [10.4439, 4.4713, 12.4486], [10.4509, 4.4643, 15.2391], [10.4439, 7.4608, 12.4486], [10.4509, 7.4679, 15.2391], [10.4442, 10.4407, 12.4424], [10.4515, 10.4463, 15.2333], [2.9832, -0.0001, 17.1066], [-0.0004, 0.0, 10.9658], [0.0176, 0.0, 13.9822], [-0.0035, 2.9865, 10.9688], [0.0169, 2.9662, 14.0265], [0.0006, 5.9661, 10.9741], [0.0027, 5.9661, 14.0028], [-0.0035, 8.9456, 10.9688], [0.0168, 8.9659, 14.0265], [2.983, 0.0, 10.947], [2.9831, 0.0, 13.8583], [2.983, 2.9834, 10.9659], [2.983, 2.9653, 13.9825], [2.983, 5.9661, 10.9752], [2.9831, 5.9661, 14.0154], [2.983, 8.9487, 10.9659], [2.983, 8.9669, 13.9825], [5.9664, 0.0, 10.9658], [5.9484, 0.0, 13.9822], [5.9696, 2.9865, 10.9688], [5.9493, 2.9662, 14.0265], [5.9655, 5.9661, 10.9741], [5.9634, 5.9661, 14.0027], [5.9696, 8.9456, 10.9688], [5.9493, 8.9659, 14.0264], [8.9491, 0.0, 10.9752], [8.9491, 0.0, 14.0154], [8.9491, 2.9825, 10.9741], [8.9491, 2.9804, 14.0027], [8.9491, 5.9661, 10.9778], [8.9491, 5.9661, 14.0239], [8.9491, 8.9496, 10.9741], [8.9491, 8.9518, 14.0027]]}}}], "hops, with energies likewise": [{"hop": 1, "from form": 1, "to form": 1, "moves": ["Al goes 2.98 Å"], "saddle, eV": {"r²SCAN": 0.41, "PBEsol": 0.42, "RPBE": 0.35}, "r²SCAN Vineyard prefactor from form 1, THz": 1.1}], "directions": {"in any direction": {"the hops in one period of r²SCAN's route, each in some orientation and sense": [1], "limiting hop": {"r²SCAN": 1, "PBEsol": 1, "RPBE": 1}, "migration barrier, eV": {"r²SCAN": 0.41, "PBEsol": 0.42, "RPBE": 0.35, "spread": "0.07 eV, or 17% of their mean size"}, "activation energy, with its formation, eV": {"r²SCAN": 2.6, "PBEsol": 2.45, "RPBE": 2.23, "spread": "0.38 eV, or 16% of their mean size"}, "rates": {"r²SCAN unstable mode, i THz": 1.6, "r²SCAN Vineyard prefactor from form 1, in the fixed cell, THz": 1.1, "log10 of the passages over one such saddle each way, per second, over the number of defects in the lowest form": {"100 °C": {"r²SCAN": 6.5, "PBEsol": 6.4, "RPBE": 7.3, "spread": 0.9}, "300 °C": {"r²SCAN": 8.4, "PBEsol": 8.4, "RPBE": 8.9, "spread": 0.5}, "400 °C": {"r²SCAN": 8.9, "PBEsol": 8.9, "RPBE": 9.4, "spread": 0.5}}}, "log10 of the defect's own diffusion coefficient at 300 °C, in cm²/s": {"r²SCAN": -6.6, "PBEsol": -6.7, "RPBE": -6.1}, "log10 of δD, in cm³/s": {"100 °C": {"r²SCAN": -44.1, "PBEsol": -42.0, "RPBE": -39.0, "spread": 5.1}, "300 °C": {"r²SCAN": -31.8, "PBEsol": -30.4, "RPBE": -28.5, "spread": 3.3}, "400 °C": {"r²SCAN": -28.4, "PBEsol": -27.2, "RPBE": -25.6, "spread": 2.8}}, "limiting saddle, in r²SCAN": {"moving atoms": [{"element": "Al", "off the straight line": 0.23, "neighbours": {"Al": "2 at 2.56", "Ru": "2 at 3.62"}, "Bader charge": -0.38}], "structure": {"elements, in order": "Al32Ru16Al33Ru32", "positions": [[1.4915, 1.4915, 6.5], [1.4915, 1.4915, 9.483], [1.4915, 4.4745, 6.5], [1.4915, 4.4745, 9.483], [1.4915, 7.4576, 6.5], [1.4915, 7.4576, 9.483], [1.4915, 10.4406, 6.5], [1.4915, 10.4406, 9.483], [4.4745, 1.4915, 6.5], [4.4745, 1.4915, 9.483], [4.4745, 4.4745, 6.5], [4.4745, 4.4745, 9.483], [4.4745, 7.4576, 6.5], [4.4745, 7.4576, 9.483], [4.4745, 10.4406, 6.5], [4.4745, 10.4406, 9.483], [7.4576, 1.4915, 6.5], [7.4576, 1.4915, 9.483], [7.4576, 4.4745, 6.5], [7.4576, 4.4745, 9.483], [7.4576, 7.4576, 6.5], [7.4576, 7.4576, 9.483], [7.4576, 10.4406, 6.5], [7.4576, 10.4406, 9.483], [10.4406, 1.4915, 6.5], [10.4406, 1.4915, 9.483], [10.4406, 4.4745, 6.5], [10.4406, 4.4745, 9.483], [10.4406, 7.4576, 6.5], [10.4406, 7.4576, 9.483], [10.4406, 10.4406, 6.5], [10.4406, 10.4406, 9.483], [0.0, 0.0, 7.9915], [0.0, 2.983, 7.9915], [0.0, 5.9661, 7.9915], [0.0, 8.9491, 7.9915], [2.983, 0.0, 7.9915], [2.983, 2.983, 7.9915], [2.983, 5.9661, 7.9915], [2.983, 8.9491, 7.9915], [5.9661, 0.0, 7.9915], [5.9661, 2.983, 7.9915], [5.9661, 5.9661, 7.9915], [5.9661, 8.9491, 7.9915], [8.9491, 0.0, 7.9915], [8.9491, 2.983, 7.9915], [8.9491, 5.9661, 7.9915], [8.9491, 8.9491, 7.9915], [1.4915, 1.485, 12.4533], [1.4915, 1.621, 15.3577], [1.4915, 4.4826, 12.4196], [1.4915, 4.4798, 15.2073], [1.4915, 7.4496, 12.4196], [1.4915, 7.4523, 15.2074], [1.4915, 10.4472, 12.4534], [1.4915, 10.311, 15.3578], [4.4688, 1.4738, 12.4487], [4.4293, 1.4838, 15.2468], [4.4864, 4.4798, 12.4295], [4.4671, 4.4726, 15.2318], [4.4864, 7.4523, 12.4296], [4.4671, 7.4595, 15.2318], [4.4687, 10.4583, 12.4487], [4.4293, 10.4483, 15.2467], [7.4576, 1.4884, 12.452], [7.4576, 1.4862, 15.2458], [7.4576, 4.4647, 12.4466], [7.4576, 4.4698, 15.2371], [7.4576, 7.4674, 12.4467], [7.4576, 7.4623, 15.2372], [7.4576, 10.4437, 12.452], [7.4576, 10.4459, 15.2458], [10.4464, 1.4738, 12.4487], [10.4859, 1.4838, 15.2468], [10.4288, 4.4798, 12.4295], [10.4481, 4.4726, 15.2318], [10.4288, 7.4523, 12.4296], [10.4481, 7.4595, 15.2318], [10.4464, 10.4583, 12.4487], [10.4858, 10.4483, 15.2467], [1.4916, 0.0, 17.3396], [0.0021, 0.0, 10.9712], [0.0413, 0.0, 14.0208], [-0.0011, 2.9778, 10.9666], [-0.0044, 2.9967, 13.9596], [-0.004, 5.9661, 10.9624], [-0.0051, 5.966, 13.9885], [-0.0011, 8.9543, 10.9666], [-0.0044, 8.9354, 13.9597], [2.981, 0.0, 10.9712], [2.9418, 0.0, 14.0207], [2.9841, 2.9778, 10.9666], [2.9874, 2.9968, 13.9596], [2.987, 5.9661, 10.9624], [2.9881, 5.9661, 13.9885], [2.9841, 8.9543, 10.9666], [2.9874, 8.9354, 13.9597], [5.9678, 0.0, 10.9751], [5.9569, 0.0, 14.0227], [5.9656, 2.9775, 10.9748], [5.9567, 2.9747, 14.0183], [5.9731, 5.9661, 10.9689], [5.9681, 5.966, 14.0064], [5.9656, 8.9546, 10.9749], [5.9567, 8.9574, 14.0183], [8.9474, 0.0, 10.9751], [8.9583, 0.0, 14.0227], [8.9496, 2.9775, 10.9748], [8.9585, 2.9747, 14.0183], [8.9421, 5.9661, 10.9689], [8.9471, 5.9661, 14.0064], [8.9496, 8.9546, 10.9748], [8.9585, 8.9574, 14.0183]]}}}}, "for reference, copper's adatom on (111), calculated alike": {"migration barrier, eV": {"r²SCAN": 0.05, "PBEsol": 0.05, "RPBE": 0.05}, "activation energy, with its formation, eV": {"r²SCAN": 0.94, "PBEsol": 0.99, "RPBE": 0.75}}, "doubts": ["Some of these results are doubtful; see the notes after them."], "notes_on_the_results": {"doubts": ["Among the single defects, which set the chemical potentials: The search found other magnetic states, lower by up to 0.48 eV in r²SCAN, 0.15 eV in PBEsol and 0.24 eV in RPBE. Their energies are used, but their structures weren't relaxed again. r²SCAN tends to overstate metals' magnetism."]}, "run_times": ["r²SCAN relaxation of the crystal, and its stresses in each functional, in the DFT code (2 atoms): 25 s on 16 vCPUs (AMD EPYC).", "r²SCAN relaxation of the clean face in the DFT code (7 atoms): 7 s on 16 vCPUs (AMD EPYC).", "r²SCAN relaxation (112 atoms): 20 s on 16 vCPUs (AMD EPYC).", "r²SCAN single point, with a search for lower electronic states, in the DFT code (112 atoms): 374 s on 16 vCPUs (AMD EPYC).", "PBEsol single point, with a search for lower electronic states, in the DFT code (112 atoms): 215 s on 16 vCPUs (AMD EPYC).", "RPBE single point, with a search for lower electronic states, in the DFT code (112 atoms): 230 s on 16 vCPUs (AMD EPYC).", "r²SCAN vibrations in the DFT code, 3 runs (112 to 113 atoms): 18 to 201 s each on one H200.", "search for forms and paths on a learned potential (113 atoms): 240 s on 16 vCPUs (Intel Xeon).", "r²SCAN single points on proposed structures in the DFT code (113 atoms): 224 s on 16 vCPUs (AMD EPYC).", "r²SCAN relaxation (113 atoms): 11 s on one H200.", "r²SCAN climbing-image elastic band in the DFT code (113 atoms): 33 s on one H200.", "r²SCAN single point, with a search for lower electronic states, in the DFT code, 2 runs (113 atoms): 24 to 31 s each on one H200.", "PBEsol single point, with a search for lower electronic states, in the DFT code, 2 runs (113 atoms): 14 to 21 s each on one H200.", "RPBE single point, with a search for lower electronic states, in the DFT code, 2 runs (113 atoms): 16 to 22 s each on one H200."]}